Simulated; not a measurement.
{"material": "amorphous B₀.₆Sc₀.₄O₁.₅ on GaN", "family": "amorphous insulators on GaN and silicon carbide", "design": {"channel": "GaN", "host": "B", "guest": "Sc", "share": 0.4, "nitrogen": 0}, "what": "one cell of amorphous B₀.₆Sc₀.₄O₁.₅", "formula": "Sc19B29O72", "method": "Quenched from the melt with the learned potential PET-MAD, which also gave the vibrations, and relaxed with its cell in r²SCAN (our DFT code). The gap with vibrations is from one snapshot, so its difference from the gap at rest is noisy. A gap is at Γ. It passes over one filled level for every 20 anions, and up to as many empty ones that are spread over fewer than ten atoms. The optical permittivity is from r²SCAN in VASP.", "check_against_measurements": {"summary": "Barriers for holes were compared with 18 photoemission values from three groups, mostly of simple oxides on GaN. A change of insulator within one group's values was 0.63 eV off, against 1.03 eV for predicting no change, but among the metal oxides alone it was hardly better than predicting no change. Barriers for electrons failed the same check (1.6 eV off, no better than no change), and oxynitrides, the interface's own dipole and the other properties are unchecked.", "properties": {"barrier for holes": {"bar": "missed, with an error in a change of 0.63 eV, where 0.5 was allowed and predicting no change gives 1.03", "least_change_taken_as_resolved": "0.65 eV"}}, "failed": {"barrier for electrons": "an error in a change of 1.63 eV, against a bar of 0.50 and 1.60 for predicting no change"}}, "known_limit": "Against 12 measured cases on GaN and SiC, ten of this method's conduction edges were within about 0.8 eV, as often high as low. MgO's was about 3 eV too low, and that of an oxide of Al and Ti 1.5 eV too high. So a change in the barrier for electrons between insulators was no better than predicting none.", "caveats": ["By our own rule, a cell is partly crystallised if its cations' strongest Bragg peak is over half a perfect crystal's. Glassy ones have 0.15 to 0.4 of it, and some lie between.", "The hybrid's gaps of these glasses can miss those of real films by about 2 eV either way. Silica's is 9.9 eV against a measured 8.9 (Afanas'ev and Stesmans, 2000), and MgO's barriers on GaN are 2.3 eV for holes and 0.1 for electrons, against a measured 1.2 and 2.8 (Supardan and colleagues, 2019)."], "quench_ps": 14.1, "partly_crystallised": false, "density_g_cm3": 2.525, "optical_permittivity_zz": 2.814, "gap_ev": {"r2scan": 4.8, "hse06": 6.124, "dielectric_dependent_pbe0": 8.018, "dielectric_dependent_pbe0_with_vibrations": 7.761}, "cations": {"B": {"anions_around": 3.0, "median_bond_angstrom": 1.375}, "Sc": {"anions_around": 6.316, "median_bond_angstrom": 2.139}}, "largest_force_left_ev_angstrom": 0.055, "structure_from_learned_potential": {"lattice_angstrom": [[11.563, 0.0, 0.0], [0.0, 11.563, 0.0], [0.0, 0.0, 11.563]], "sites_fractional": [["B", 0.4187, 0.5998, 0.0686], ["O", 0.4201, 0.9276, 0.0275], ["B", 0.8764, 0.7255, 0.4654], ["O", 0.5758, 0.5304, 0.4449], ["O", 0.8509, 0.0702, 0.4859], ["O", 0.0816, 0.786, 0.0431], ["O", 0.3241, 0.591, 0.2835], ["B", 0.48, 0.4199, 0.7081], ["O", 0.3092, 0.8674, 0.4305], ["B", 0.6019, 0.6955, 0.1458], ["O", 0.3377, 0.6825, 0.0994], ["Sc", 0.3819, 0.4713, 0.3937], ["O", 0.5918, 0.9553, 0.5719], ["O", 0.164, 0.1294, 0.9807], ["Sc", 0.3252, 0.2641, 0.7543], ["O", 0.902, 0.373, 0.1709], ["O", 0.5161, 0.2854, 0.118], ["O", 0.1734, 0.9324, 0.1352], ["O", 0.3741, 0.8446, 0.6283], ["O", 0.8106, 0.5508, 0.9922], ["O", 0.9339, 0.0104, 0.0611], ["O", 0.337, 0.0459, 0.1844], ["O", 0.2478, 0.9082, 0.9111], ["O", 0.5657, 0.4923, 0.672], ["O", 0.4139, 0.8251, 0.8488], ["B", 0.5368, 0.1844, 0.1619], ["Sc", 0.2618, 0.4967, 0.8778], ["O", 0.6156, 0.8096, 0.1158], ["B", 0.8393, 0.0939, 0.0447], ["B", 0.2368, 0.9927, 0.2166], ["Sc", 0.7324, 0.0747, 0.3582], ["Sc", 0.2109, 0.5719, 0.6246], ["Sc", 0.0983, 0.9767, 0.9571], ["O", 0.4659, 0.2215, 0.8736], ["O", 0.2162, 0.4246, 0.7183], ["O", 0.3832, 0.5023, 0.0149], ["B", 0.8311, 0.345, 0.7132], ["Sc", 0.5266, 0.9006, 0.7246], ["O", 0.4566, 0.3254, 0.6404], ["O", 0.6513, 0.2057, 0.4524], ["O", 0.7301, 0.3081, 0.6734], ["B", 0.4179, 0.0185, 0.1043], ["B", 0.9273, 0.0419, 0.5682], ["O", 0.8417, 0.2152, 0.2964], ["Sc", 0.5216, 0.6298, 0.5737], ["O", 0.1129, 0.5173, 0.4857], ["O", 0.0695, 0.8723, 0.7881], ["O", 0.5473, 0.0309, 0.8459], ["B", 0.0068, 0.9502, 0.733], ["O", 0.1909, 0.7437, 0.2215], ["B", 0.2021, 0.9119, 0.4073], ["O", 0.0222, 0.063, 0.7813], ["O", 0.9926, 0.5386, 0.1166], ["O", 0.5024, 0.329, 0.3864], ["B", 0.6453, 0.7264, 0.8074], ["B", 0.0855, 0.7791, 0.5233], ["B", 0.1314, 0.409, 0.4339], ["Sc", 0.9383, 0.6812, 0.0221], ["B", 0.0074, 0.59, 0.8092], ["B", 0.8735, 0.9331, 0.1344], ["O", 0.2444, 0.3127, 0.9181], ["O", 0.9386, 0.943, 0.6344], ["B", 0.5792, 0.8975, 0.474], ["B", 0.3602, 0.8862, 0.9312], ["B", 0.9342, 0.4895, 0.2066], ["O", 0.6477, 0.4393, 0.9428], ["O", 0.6698, 0.6576, 0.238], ["O", 0.1007, 0.8752, 0.4537], ["O", 0.6351, 0.9238, 0.3721], ["O", 0.8527, 0.2047, 0.0862], ["O", 0.8975, 0.5372, 0.3041], ["O", 0.1653, 0.746, 0.6004], ["O", 0.3823, 0.0939, 0.7423], ["O", 0.2383, 0.3767, 0.4048], ["O", 0.5202, 0.0776, 0.1016], ["O", 0.6581, 0.8348, 0.8554], ["O", 0.0157, 0.5517, 0.6953], ["O", 0.3633, 0.571, 0.5404], ["Sc", 0.9252, 0.4088, 0.9867], ["B", 0.708, 0.5382, 0.9318], ["O", 0.0434, 0.2896, 0.9365], ["Sc", 0.8881, 0.2645, 0.4709], ["Sc", 0.4998, 0.3678, 0.966], ["Sc", 0.9433, 0.5112, 0.5292], ["O", 0.1421, 0.2181, 0.7158], ["O", 0.8074, 0.634, 0.502], ["Sc", 0.2449, 0.808, 0.7549], ["Sc", 0.7306, 0.5472, 0.3693], ["O", 0.8067, 0.9835, 0.2199], ["O", 0.0053, 0.1323, 0.5901], ["O", 0.5813, 0.1651, 0.2727], ["O", 0.8634, 0.8176, 0.12], ["O", 0.9515, 0.6804, 0.8516], ["O", 0.5943, 0.7317, 0.6994], ["O", 0.8433, 0.8017, 0.3879], ["O", 0.9862, 0.7139, 0.5125], ["O", 0.8693, 0.3729, 0.8217], ["B", 0.4669, 0.1155, 0.8219], ["B", 0.1525, 0.2418, 0.9491], ["O", 0.0621, 0.5104, 0.888], ["O", 0.2524, 0.6436, 0.7868], ["Sc", 0.7345, 0.8226, 0.2605], ["O", 0.7466, 0.0532, 0.9931], ["B", 0.3871, 0.838, 0.5128], ["O", 0.4191, 0.4328, 0.8095], ["B", 0.2846, 0.6676, 0.2068], ["B", 0.1482, 0.812, 0.1337], ["Sc", 0.0542, 0.3726, 0.7635], ["B", 0.571, 0.2387, 0.3701], ["O", 0.4973, 0.8021, 0.47], ["O", 0.7844, 0.4073, 0.4632], ["O", 0.9264, 0.3533, 0.6315], ["O", 0.1974, 0.9987, 0.3263], ["O", 0.0277, 0.3484, 0.4248], ["B", 0.865, 0.2601, 0.1922], ["Sc", 0.6213, 0.3654, 0.5475], ["O", 0.6715, 0.6268, 0.8611], ["Sc", 0.617, 0.943, 0.9821], ["B", 0.0613, 0.14, 0.6968], ["O", 0.5334, 0.6156, 0.0922]]}, "structure_after_r2scan": {"lattice_angstrom": [[11.372, 0.176, 0.049], [0.176, 11.636, 0.042], [0.049, 0.042, 11.533]], "sites_fractional": [["B", 0.4219, 0.5986, 0.0675], ["O", 0.4223, 0.9277, 0.0271], ["B", 0.8685, 0.7218, 0.4677], ["O", 0.5735, 0.5289, 0.4432], ["O", 0.8555, 0.0704, 0.4875], ["O", 0.0889, 0.7806, 0.0398], ["O", 0.3283, 0.5925, 0.2848], ["B", 0.4805, 0.4231, 0.7062], ["O", 0.3001, 0.8654, 0.4323], ["B", 0.6044, 0.6949, 0.1428], ["O", 0.3374, 0.6809, 0.0988], ["Sc", 0.386, 0.4748, 0.397], ["O", 0.5883, 0.9555, 0.566], ["O", 0.1641, 0.1344, 0.9879], ["Sc", 0.3274, 0.2683, 0.7533], ["O", 0.897, 0.3717, 0.1728], ["O", 0.5172, 0.2808, 0.1148], ["O", 0.1709, 0.9306, 0.1335], ["O", 0.3709, 0.8469, 0.6291], ["O", 0.8087, 0.561, 0.9938], ["O", 0.9338, 0.0107, 0.0608], ["O", 0.3343, 0.0392, 0.1889], ["O", 0.2513, 0.9162, 0.9076], ["O", 0.5684, 0.492, 0.6701], ["O", 0.4185, 0.8224, 0.8497], ["B", 0.5374, 0.1804, 0.1615], ["Sc", 0.2603, 0.498, 0.8824], ["O", 0.617, 0.8079, 0.1121], ["B", 0.8361, 0.0954, 0.046], ["B", 0.2311, 0.9895, 0.2174], ["Sc", 0.7343, 0.0705, 0.3618], ["Sc", 0.2075, 0.5752, 0.6278], ["Sc", 0.1, 0.9845, 0.959], ["O", 0.4756, 0.2223, 0.8666], ["O", 0.2168, 0.4283, 0.722], ["O", 0.3879, 0.5013, 0.0159], ["B", 0.8313, 0.3443, 0.7119], ["Sc", 0.5277, 0.9005, 0.7209], ["O", 0.4543, 0.3326, 0.6362], ["O", 0.6505, 0.202, 0.4539], ["O", 0.7316, 0.3035, 0.6722], ["B", 0.4173, 0.0154, 0.1067], ["B", 0.9331, 0.0429, 0.57], ["O", 0.8454, 0.2116, 0.298], ["Sc", 0.5237, 0.6311, 0.5735], ["O", 0.116, 0.5137, 0.4887], ["O", 0.0649, 0.876, 0.8007], ["O", 0.5504, 0.0274, 0.8422], ["B", 0.0074, 0.9556, 0.7399], ["O", 0.1905, 0.7457, 0.2244], ["B", 0.1908, 0.91, 0.4078], ["O", 0.0301, 0.0684, 0.7814], ["O", 0.9925, 0.5327, 0.1167], ["O", 0.5054, 0.3311, 0.3819], ["B", 0.6469, 0.7237, 0.8054], ["B", 0.0757, 0.7803, 0.5276], ["B", 0.1377, 0.4071, 0.4347], ["Sc", 0.9453, 0.6796, 0.017], ["B", 0.0001, 0.5935, 0.8062], ["B", 0.8756, 0.9322, 0.1339], ["O", 0.2458, 0.3138, 0.9195], ["O", 0.9391, 0.9482, 0.6422], ["B", 0.5747, 0.8983, 0.4684], ["B", 0.364, 0.8876, 0.9302], ["B", 0.9362, 0.4852, 0.2085], ["O", 0.6575, 0.437, 0.9503], ["O", 0.6718, 0.6574, 0.2368], ["O", 0.0881, 0.8748, 0.4552], ["O", 0.6287, 0.9258, 0.3651], ["O", 0.8482, 0.2049, 0.0879], ["O", 0.9035, 0.5327, 0.3086], ["O", 0.1568, 0.7502, 0.6069], ["O", 0.3847, 0.0984, 0.7395], ["O", 0.2467, 0.3748, 0.4044], ["O", 0.519, 0.0745, 0.1042], ["O", 0.6647, 0.8285, 0.8555], ["O", 0.0106, 0.5509, 0.6944], ["O", 0.363, 0.5762, 0.5443], ["Sc", 0.9149, 0.41, 0.9881], ["B", 0.7069, 0.5405, 0.9333], ["O", 0.0415, 0.2949, 0.9376], ["Sc", 0.8957, 0.2614, 0.4689], ["Sc", 0.5067, 0.3649, 0.9635], ["Sc", 0.9427, 0.5071, 0.5252], ["O", 0.1446, 0.2231, 0.7134], ["O", 0.8014, 0.6285, 0.5], ["Sc", 0.2428, 0.8073, 0.7596], ["Sc", 0.7294, 0.5429, 0.3653], ["O", 0.8067, 0.9815, 0.2202], ["O", 0.0153, 0.1293, 0.5866], ["O", 0.5842, 0.1634, 0.2723], ["O", 0.8684, 0.8177, 0.1188], ["O", 0.9436, 0.6867, 0.8453], ["O", 0.5984, 0.734, 0.6956], ["O", 0.8328, 0.7998, 0.3918], ["O", 0.9796, 0.7116, 0.516], ["O", 0.8655, 0.3776, 0.8196], ["B", 0.4719, 0.1165, 0.8172], ["B", 0.153, 0.2456, 0.9527], ["O", 0.0548, 0.5167, 0.8899], ["O", 0.2498, 0.644, 0.7915], ["Sc", 0.7332, 0.8224, 0.2566], ["O", 0.7435, 0.056, 0.9939], ["B", 0.3821, 0.8387, 0.5129], ["O", 0.422, 0.4345, 0.8102], ["B", 0.2857, 0.6685, 0.2079], ["B", 0.1491, 0.811, 0.1325], ["Sc", 0.0529, 0.376, 0.7658], ["B", 0.5727, 0.2376, 0.3687], ["O", 0.4948, 0.8033, 0.4674], ["O", 0.7847, 0.4023, 0.46], ["O", 0.9288, 0.3516, 0.6307], ["O", 0.1847, 0.9958, 0.3254], ["O", 0.0334, 0.3483, 0.4242], ["B", 0.8638, 0.2587, 0.1935], ["Sc", 0.623, 0.3625, 0.5456], ["O", 0.6623, 0.6195, 0.8556], ["Sc", 0.6203, 0.9398, 0.9789], ["B", 0.0679, 0.1427, 0.6944], ["O", 0.5377, 0.6165, 0.0886]]}, "run_times": ["r²SCAN and HSE06 on the channel's crystal in our DFT code (4 atoms): 11 s on 16 vCPUs (Intel Xeon).", "melt, quench and vibrations of the glass with PET-MAD, 6 runs (120 atoms): 2,357 to 3,299 s each on 4 vCPUs (AMD EPYC).", "r²SCAN relaxation of the glass in our DFT code, 6 runs (120 atoms): 150 to 556 s each on 16 vCPUs (AMD EPYC).", "levels of the glass in our DFT code, once with HSE06 and twice with dielectric-dependent PBE0, 6 runs (120 atoms): 279 to 596 s each on 16 vCPUs (AMD EPYC, Intel Xeon).", "melt and quench of the insulator on the channel with PET-MAD, 10 runs (302 atoms): 1,391 to 3,081 s each on 16 vCPUs (AMD EPYC, Intel Xeon).", "r²SCAN relaxation of the stack in our DFT code, 10 runs (392 atoms): 294 to 1,045 s each on 16 vCPUs (AMD EPYC, Intel Xeon)."]}